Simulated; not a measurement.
{"formula": "CaBi2B4O10", "space_group": "P-1", "property": "spin–orbit splittings at the band edges", "method": {"name": "r²SCAN with spin–orbit coupling", "program": "dft", "known_error": "In our tests on 11 semiconductors with no atom heavier than tellurium, r²SCAN's split-off energies were typically 5% under the measured ones (in Carrier and Wei, arXiv:cond-mat/0403409), while its gaps are usually too narrow, and its spin splittings have had only one test against measurement (Sakano et al., arXiv:1205.3005)."}, "notes": ["The bands, and so the gap, were made self-consistent with spin–orbit coupling, with no atom moved.", "The crystal has an inversion, which with time reversal keeps every level twofold, so no band's spins are split.", "Coordinates of k are in the reciprocal axes of the conventional cell.", "The remaining notes are on the crystal's structure and ground state.", "With spin–orbit coupling a gap in r²SCAN is usually too narrow, so it needn't be nearer the real one than the gap without."], "values": {"r²SCAN_gap_without_the_coupling_eV": 4.1, "r²SCAN_gap_with_the_coupling_eV": 3.47, "valence_top_at": "Γ", "conduction_bottom_at": "zone-boundary point k = (0.5, 0, 0)", "valence_spin_splitting_meV": 0, "valence_spin_splitting_coefficient_α_eV_Å": 0, "conduction_spin_splitting_meV": 0, "conduction_spin_splitting_coefficient_α_eV_Å": 0}, "structure": {"cell": {"a": 6.651, "b": 6.867, "c": 9.566, "alpha": 93.68, "beta": 108.69, "gamma": 100.78}, "sites": [["Ca", "2i", 0.0331, 0.3754, 0.1727], ["Bi", "2i", 0.2613, 0.8694, 0.3286], ["Bi", "2i", 0.3059, 0.4689, 0.6002], ["B", "2i", 0.1473, 0.8826, 0.6331], ["B", "2i", 0.204, 0.1786, 0.8309], ["B", "2i", 0.3891, 0.6998, 0.0627], ["B", "2i", 0.4063, 0.2561, 0.1055], ["O", "2i", 0.0652, 0.3056, 0.7518], ["O", "2i", 0.0728, 0.6775, 0.6074], ["O", "2i", 0.1112, 0.9684, 0.7577], ["O", "2i", 0.1967, 0.6522, 0.0814], ["O", "2i", 0.2181, 0.1856, 0.989], ["O", "2i", 0.2453, 0.988, 0.5479], ["O", "2i", 0.3524, 0.6112, 0.4114], ["O", "2i", 0.3945, 0.6946, 0.918], ["O", "2i", 0.4044, 0.2911, 0.2456], ["O", "2i", 0.4214, 0.2443, 0.8199]], "relaxed_in": "r²SCAN", "starting_structure": "a guess, made by putting other elements into another crystal's structure, and relaxing or resizing it with learned potentials"}, "ground_state": {"method": "r²SCAN", "program": "dft", "energy_above_hull_meV_per_atom": 0, "magnetic_order": "none"}, "notes_on_the_results": {"notes": ["Without the coupling, neither edge is a threefold level that lies clear of the other bands, so no split-off energy is given.", "The remaining notes are on the crystal's structure and ground state.", "Without spin–orbit coupling, a wide gap in r²SCAN of an oxide of Bi is typically within about 10% of the measured edge of absorption."]}, "run_times": {"this_property": ["r²SCAN+SOC single point with band energies (34 atoms, 24 k-points, with a search for the band edges over many further k-points): 46 s on 16 vCPUs (AMD EPYC)."]}}